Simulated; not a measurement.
{"formula": "MnPdO4", "space_group": "C2/m", "property": "lattice thermal conductivity", "of": {"temperature_K": 600}, "method": {"name": "the phonons' Boltzmann equation with three-phonon, four-phonon and isotope scattering but none by spins, and wave-like tunnelling between branches, on forces from r²SCAN+U+rVV10", "program": "The DFT code, phono3py 4.13 and FourPhonon 1.3, with our own scripts for the force constants", "known_error": "In our test of r²SCAN+rVV10 near 300 K on 14 crystals of layers or chains, and none of molecules, it was typically a factor of 1.4 from the measured value, and mostly too high. None of those was a metal or a magnet, or held hydrogen."}, "notes": ["The conductivity is a mean over directions, for the perfect lattice as it is at 0 K, whether or not that survives to this temperature.", "The force constants were fitted to the forces in 118 randomly displaced supercells, with Born charges found by perturbation theory with PBEsol+U, on the crystal as relaxed in that, with a U of 3.9 eV on Mn.", "Across weak bonds the value is the least sure: in three layered crystals, other random supercells moved it by 11 to 24%, and the ratio of the best direction to the worst by up to 37%.", "The forces are those of the antiferromagnetic state that was calculated, at 0 K. Heat that the spins carry is left out, and so is their scattering of phonons. That scattering would lower the lattice's part, above all where the spins are disordered. In our test at 300 K, MnF₂, MnO and MnTe, and NiO and Fe₂O₃ with a U, came out at 0.7 to 1.4 times their measured conductivities, but Cr₂O₃ at 3.4 times.", "The strongest bonds set the cubic forces' share, which says little of a loosely held atom.", "The carriers' medians are weighted by the heat that each mode carries, and that of the free path needn't be the product of the other two. These medians follow whichever modes still carry the heat, so more scattering can raise them.", "The carriers' speed along a direction is only its part that way, and the figures that name no direction are of the mean.", "Branches are counted from the lowest at each wavevector.", "The phonons' mesh has 2,090 wavevectors, and a listed mode's share of the heat is that of all its equivalent wavevectors together. The modes nearest Γ also stand for the longer waves that the mesh misses, so their shares, and those of the lowest frequencies, depend on the mesh.", "Tunnelling between branches is in the conductivity, and is left out of the shares of the heat and of the medians.", "The grains' walls are taken to scatter every phonon. The values by axis within one grain include tunnelling.", "The crystal is taken as perfectly ordered, and any mixing of its elements on one kind of site, as in a solid solution, would usually lower the conductivity, and greatly if their masses differ widely.", "An element's sites are numbered in the order in which the structure lists them.", "The heat capacity and the diffusivity too are the vibrations' alone.", "Wavevectors q are in the reciprocal axes of the conventional cell.", "The remaining notes are on the crystal's structure and ground state.", "In our tests on oxides, the gap in r²SCAN with a U missed measured ones by 0.5 eV on average, and was about as often too wide as too narrow.", "r²SCAN+U+rVV10 can choose the wrong magnetic order, or give one to a crystal that really has none."], "values": {"conductivity_W_per_m_K": 49, "conductivity_by_axis_W_per_m_K": {"a": 18, "b": 83, "c": 63}, "principal_conductivities_W_per_m_K": [2.2, 63, 83], "isotopically_pure_conductivity_W_per_m_K": 51, "conductivity_in_100_nm_grains_W_per_m_K": 31, "conductivity_by_axis_within_one_100_nm_grain_W_per_m_K": {"a": 11, "b": 54, "c": 38}, "frequency_below_which_heat_is_carried_in_100_nm_grains_cm-1": {"50%": 159, "90%": 309}, "percent_of_heat_by_the_lowest_three_branches_in_100_nm_grains": 66, "lattice_thermal_diffusivity_mm2_per_s": 14, "isochoric_heat_capacity_MJ_per_m3_K": 3.45, "heat_carriers": {"median_free_path_nm": 46, "median_speed_km_per_s": 4.4, "median_lifetime_ps": 9.1, "percent_of_heat_capacity_that_carries_half_the_heat": 5.4}, "heat_carriers_along_the_best_direction": {"median_speed_km_per_s": 3.8, "median_lifetime_ps": 8.6, "percent_of_heat_capacity_that_carries_half_the_heat": 3.9}, "heat_carriers_along_the_worst_direction": {"median_speed_km_per_s": 1.2, "median_lifetime_ps": 18, "percent_of_heat_capacity_that_carries_half_the_heat": 0.42}, "frequency_below_which_heat_is_carried_cm-1": {"50%": 141, "90%": 278}, "percent_of_heat_by_frequency_cm-1": {"0 to 50": 12, "50 to 100": 20, "100 to 150": 23, "150 to 200": 22, "200 to 250": 10, "250 to 300": 5, "300 to 350": 4, "over 350": 5}, "percent_of_heat_by_branch": {"1": 17, "2": 24, "3": 32, "4": 13, "5": 7, "6": 4, "7 to 18": 3}, "modes_that_carry_the_most_heat": [{"branch": 3, "at": "q = (0, 0, 1/11)", "equivalent_wavevectors": 2, "frequency_cm-1": 46, "speed_km_per_s": 7.7, "lifetime_ps": 89, "percent_of_heat": 1.4}, {"branch": 3, "at": "q = (1/5, 1/19, 0)", "equivalent_wavevectors": 4, "frequency_cm-1": 49, "speed_km_per_s": 7.3, "lifetime_ps": 39, "percent_of_heat": 1.0}, {"branch": 3, "at": "q = (1/5, 1/19, −1/11)", "equivalent_wavevectors": 4, "frequency_cm-1": 64, "speed_km_per_s": 7.5, "lifetime_ps": 37, "percent_of_heat": 1.0}, {"branch": 3, "at": "q = (1/5, 0, −1/11)", "equivalent_wavevectors": 2, "frequency_cm-1": 48, "speed_km_per_s": 7.7, "lifetime_ps": 54, "percent_of_heat": 0.9}, {"branch": 2, "at": "q = (1/5, 0, −1/11)", "equivalent_wavevectors": 2, "frequency_cm-1": 27, "speed_km_per_s": 4.6, "lifetime_ps": 150, "percent_of_heat": 0.9}, {"branch": 3, "at": "q = (0, 1/19, 1/11)", "equivalent_wavevectors": 4, "frequency_cm-1": 65, "speed_km_per_s": 7.5, "lifetime_ps": 32, "percent_of_heat": 0.8}, {"branch": 3, "at": "q = (0, 1/19, 0)", "equivalent_wavevectors": 2, "frequency_cm-1": 46, "speed_km_per_s": 7.7, "lifetime_ps": 55, "percent_of_heat": 0.8}, {"branch": 2, "at": "q = (0, 1/19, 1/11)", "equivalent_wavevectors": 4, "frequency_cm-1": 41, "speed_km_per_s": 4.9, "lifetime_ps": 55, "percent_of_heat": 0.6}], "heat_capacity_weighted_anharmonic_linewidth_percent_of_frequency": 0.69, "cubic_forces_at_classical_thermal_displacements_percent_of_harmonic": 19, "four_phonon_percent_of_heat_carrying_phonons_scattering": 8, "tunnelling_percent_of_conductivity": 1}, "structure": {"cell": {"a": 10.031, "b": 2.944, "c": 5.13, "beta": 120.54}, "sites": [["Mn", "2a", 0, 0, 0], ["Pd", "2d", 0, 0.5, 0.5], ["O", "4i", 0.1129, 0, 0.7926], ["O", "4i", 0.3896, 0, 0.7354]], "relaxed_in": "r²SCAN+U+rVV10 (U = 1.7 eV on Mn)", "starting_structure": "a calculated one from the Alexandria database"}, "ground_state": {"method": "r²SCAN+U+rVV10", "program": "dft", "energy_above_hull_meV_per_atom": 76, "magnetic_order": "antiferromagnetic"}, "notes_on_the_results": {"notes": ["The direction of the lowest principal value lies along the normal to b and c.", "The conductivity would be 14% higher without four-phonon scattering, and 16% lower in the relaxation-time approximation.", "Our own correction for the longest sound waves, which phono3py's mesh samples poorly, gives 4% of the conductivity.", "By the fitted force constants, the lowest optical mode at Γ is 196 cm⁻¹, with 44% of its kinetic energy on Mn, 34% on Pd and 22% on O (16% on O2); and the lowest mode of the waves that double the cell, at the zone-boundary point q = (1, 0, 0), is 40 cm⁻¹, moving the atoms mostly along b, with 48% of its kinetic energy on Pd, 27% on O (13% on O2 and 13% on O1) and 25% on Mn. Under 40 cm⁻¹ the fit can be off by tens of cm⁻¹, and can hide a weak instability. A mode can be low because its atoms are heavy, so these shares needn't show which atom is held most loosely.", "A separate calculation of its harmonic spectrum, by frozen waves, found no imaginary mode at its own wavevectors."]}, "run_times": {"this_property": ["Drawing of randomly displaced supercells: 2 s on 4 vCPUs (AMD EPYC).", "r²SCAN+U+rVV10 single point, 122 runs (spin-polarised): from 14 s (36 atoms, 16 k-points) to 59 s (60 atoms, 3×3×3 k-mesh) on 16 vCPUs, summing to 46 min.", "PBEsol+U single point (12 atoms, 100 k-points, spin-polarised): 11 s on 4 vCPUs (AMD EPYC).", "PBEsol+U relaxation, 3 runs (12 atoms, spin-polarised): from 9 s (80 k-points, 2 steps) to 15 s (294 k-points, 2 steps) on 16 vCPUs (AMD EPYC), summing to 36 s.", "PBEsol+U single point with band energies, 3 runs (12 atoms, 294 k-points, spin-polarised): from 12 s (bands at 40 k-points) to 18 s (bands at 133 k-points) on 16 vCPUs (AMD EPYC), summing to 43 s.", "PBEsol+U DFPT permittivity and Born charges with their ground state (12 atoms, 120 k-points, further k-points of its own for the field's response, spin-polarised): 53 s on 16 vCPUs (AMD EPYC).", "phono3py and FourPhonon, phonon Boltzmann transport with three-phonon scattering and randomly sampled four-phonon processes, after a fit of force constants to given forces (6 atoms, 2,090 three-phonon q-points): 6.2 min on 16 vCPUs (AMD EPYC).", "Together these used 15 vCPU-hours."]}}